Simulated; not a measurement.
{"formula": "Mo3Sn", "space_group": "Pm-3n", "property": "electron–phonon coupling and superconductivity", "method": {"name": "Harmonic phonons and their coupling to the electrons by linear response in r²SCAN, without spin–orbit coupling, and then the isotropic Eliashberg equations, with an assumed μ* of 0.13, the conventional value (arXiv:cond-mat/9604124), which we take at the phonons' root mean square energy", "program": "dft", "known_error": "In our tests on 39 superconductors it gave 0.3 to 5.5 times the measured transition temperature, and typically 1.3 times, on 20 its λ was typically 1.5 times the value inferred from experiment, and a few metals that hardly superconduct, or don't, got transitions of up to 12 K."}, "notes": ["The mesh of phonons stands for a supercell 15 Å wide. The electrons' smearing of 0.4 eV, with which the phonons were calculated, can hide a weak charge-density wave. For the sums over the Fermi surface, the phonons and their coupling were interpolated onto a much denser mesh.", "Our own script gets the gap at 0 K, which is Δ and not 2Δ, from the isotropic transition by Mitrović's fit, the coherence length from that gap, and the penetration depth from λ and the plasma energy, as means over directions for a crystal without defects.", "The remaining notes are on the crystal's structure and ground state.", "r²SCAN puts grey tin, the reference for Sn, about 0.1 eV per atom too far below white tin, the metal (against the real difference in Mehl et al., arXiv:2010.07168). So a metal's formation energy can be about 0.1 eV too high for each Sn atom, as our fit to measured intermetallics also finds, with a wide scatter. That changes its energy above the hull only where elemental Sn is a competing phase."], "caution": "Some of these results are doubtful; see the notes after them.", "values": {"electron_phonon_coupling_lambda": 0.48, "lambda_by_the_element_that_moves": {"Mo": 0.37, "Sn": 0.11}, "three_lowest_branches_share_of_lambda_percent": 14, "most_strongly_coupled_share_of_the_zone_that_gives_half_of_lambda_percent": 45, "superconducting_temperature_K": 1.3, "superconducting_temperature_at_other_mu_star_K": {"0.10": 2.3, "0.16": 0.6}, "superconducting_temperature_anisotropic_K": 1.4, "superconducting_temperature_by_mcmillans_formula_K": 1.4, "superconducting_temperature_by_allen_and_dynes_formula_K": 1.4, "superconducting_gap_meV": 0.19, "gap_spread_percent": 39, "london_penetration_depth_nm": 45, "coherence_length_nm": 420, "sommerfeld_coefficient_with_phonon_enhancement_mJ_per_K2_per_mol_of_formula_units": 7.8, "states_of_both_spins_at_fermi_level_per_eV_per_atom": 0.56, "plasma_energy_eV": 5.4, "root_mean_square_fermi_speed_1e6_m_per_s": 0.57, "coupling_weighted_logarithmic_mean_phonon_energy_meV": 21, "coupling_weighted_root_mean_square_phonon_energy_meV": 22, "lambda_times_mean_square_phonon_energy_meV2": 240, "phonon_energy_below_which_half_of_lambda_lies_meV": 23, "highest_phonon_energy_meV": 33}, "structure": {"cell": {"a": 5.093}, "sites": [["Mo", "6c", 0.25, 0, 0.5], ["Sn", "2a", 0, 0, 0]], "relaxed_in": "r²SCAN", "starting_structure": "a calculated one from the Materials Project"}, "ground_state": {"method": "r²SCAN", "program": "dft", "energy_above_hull_meV_per_atom": 55, "magnetic_order": "none"}, "notes_on_the_results": {"notes": ["The anisotropic transition temperature is from equations that let the gap vary over the Fermi surface, and follow the density of states away from the Fermi level. At a quarter of that temperature, the middle 90% of the states at the Fermi level have gaps of 0.16 to 0.24 meV, a spread of 39% of their mean.", "With an eighth of the points on the mesh for the Fermi surface, λ comes out 7% lower, and the transition 0.4 K lower. That is usually mostly the coarser mesh's own error, and no error bar. The full mesh's density of states is within 3% of the converged one. The phonons' own mesh wasn't refined. The phonons were calculated directly at none of the wavevectors that would double the primitive cell, so an instability there could be missed."]}, "run_times": {"this_property": ["r²SCAN single point, 2 runs (8 atoms): 4 s (5×5×5 k-mesh) and 9 s (686 k-points) on 4 vCPUs (AMD EPYC).", "r²SCAN relaxation (8 atoms, 250 k-points, 2 steps): 8 s on 4 vCPUs (AMD EPYC).", "r²SCAN DFPT electron–phonon coupling with its ground state, Boltzmann resistivity and Eliashberg equations (8 atoms, 6×6×6 k-mesh, 3×3×3 q-mesh, 16×16×16 fine k- and q-mesh): 24 min on 60 vCPUs (AMD EPYC).", "Together these used 24 vCPU-hours."]}}